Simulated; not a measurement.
{"formula": "Rh2PdSi", "space_group": "P4/mmm", "property": "band gap", "method": {"name": "HSE06, without phonons or spin–orbit coupling", "program": "dft", "known_error": "In our tests HSE06 closed several narrow gaps, of up to 0.3 eV, and an optical one of 0.75 eV. A zero can also be false where the real crystal has a lower symmetry."}, "values": {"band_gap_eV": 0.0}, "structure": {"cell": {"a": 2.818, "c": 6.829}, "sites": [["Rh", "2g", 0, 0, 0.2942], ["Pd", "1c", 0.5, 0.5, 0], ["Si", "1d", 0.5, 0.5, 0.5]], "relaxed_in": "r²SCAN", "starting_structure": "a calculated one from the Alexandria database"}, "ground_state": {"method": "r²SCAN", "program": "dft", "energy_above_hull_meV_per_atom": 79, "band_gap_eV": 0.0, "magnetic_order": "none"}, "run_times": {"this_property": ["HSE06 single point with band energies (4 atoms, 288 k-points, bands at 6 k-points): 12 s on 16 vCPUs (AMD EPYC)."]}}